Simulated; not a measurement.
{"step": "cyclo[C(C)CHCHCHCH]* → CHCHCHCHCC*", "face": "Mo(110)", "about": "Part of a network of reactions for the thermal atomic layer deposition of Mo on itself. The slab was cut from the crystal at rev-vdW-DF2's lattice (a = 3.149 Å), and is 6.7 Å thick, with its lowest 50% of atoms held. In rev-vdW-DF2's tests of this slab with Cl, CO and an adatom, a finer k-mesh than the energies' moved an energy of adsorption by up to 0.03 eV (1.5%), a wider cell (where the site was the same) by 0.02 eV (0.8%), and more held layers by 0.02 eV (0.9%), where the percentages are of those energies' mean size. ", "method": "Plane-wave PAW DFT in our DFT code. rev-vdW-DF2 made the structures and vibrations, from starts that learned potentials proposed, and r²SCAN+rVV10, optB88-vdW and RPBE are single points on those structures. optB88-vdW is close kin to rev-vdW-DF2, so their agreement shows little, and RPBE has no dispersion, so it binds large fragments too weakly. A star marks what is adsorbed. Each fragment is alone in its cell on a clean face, where a film that grows is crowded and rough. Energies are electronic, with no zero-point energy unless they say so. The slab is Mo64, with its lowest 32 atoms held, in a cell of 1.12 nm² by 22.5 Å, with a dipole correction. Its k-mesh is 2×2 shifted for structures and 3×3 for energies, which are extrapolated from a Gaussian smearing of 0.2 eV. Each energy had a search for lower electronic states. rev-vdW-DF2's also tested for a magnet, and the other methods have spin only where it found one. Wavenumbers are with the slab held still, so by the reduced mass the stretch of a bond to one of its atoms is too low, by up to about half where that atom is much the lighter. Reactants and products are each at their lowest found, and apart, from runs that aren't among those timed here. Atoms count as bonded within 1.22 times the sum of their covalent radii plus 0.1 Å, and hollows of different stacking aren't told apart.", "search": "The learned potential PET-MAD began 18 scans and 40 guesses with the bonds half made, and refined the lowest, which it also tried at 24 other places. Another learned potential climbed from 32 copies of the lowest tops. DFT tried 4 of the lowest paths, and a lower one may exist. Moves between sites and conformers are taken to be faster than the step. One calculator jumped between all these structures, which is the likely cause of any warning on its trajectory's energy.", "known_errors": ["Against 15 barriers of small molecules on Ru, Rh, Ir and NiAl, derived from measurements (three are those of functionals that match molecular beams, one of them RPBE), the mean absolute error was 0.41 eV (46% of the mean size) in rev-vdW-DF2, 0.50 (55%) in r²SCAN+rVV10, 0.35 (39%) in optB88-vdW and 0.16 (18%) in RPBE. On average rev-vdW-DF2 put the 7 from the gas 0.56 eV (77%) too low, the 5 splittings on the surface 0.29 eV (31%) too low and the 3 recombinations 0.28 eV (22%) too high. In rev-vdW-DF2, 29 differences between them of over 0.2 eV (0.87 on average) were 58% off, and 86% had the right sign. So rev-vdW-DF2 missed our pass mark (0.2 eV and 25%, with differences under 50% off and 85% right in sign). RPBE met it. Trends between faces are barely tested. No measured case had a halogen, a precursor or a large ligand, or was on Mo or a silicide.", "A random 162 steps were searched again on PET-MAD alone, about three times as hard and from another seed. In rev-vdW-DF2 its top was over 0.1 eV lower (about 14% of a typical barrier) in 24, and that much higher in 11. Only 10 of the lower ones were converged saddles that lead to the products, and those were at most 0.5 eV lower.", "As a test of the program alone, VASP made r²SCAN+rVV10 single points on the same structures for 1099 steps of smaller fragments without spin. Its barriers differed from our DFT code's by a mean 0.004 eV (0.6% of their mean size), and by at most 0.03."], "outcome": "The top is a saddle that was converged on DFT's forces, with a negative curvature along its mode. DFT relaxations from its two sides gave the structures before and after it. Those could stop at 0.05 eV/Å, so either may be a shelf and no true minimum.", "top_above_the_reactants_eV": {"rev-vdW-DF2": 0.4, "r²SCAN+rVV10": 0.42, "optB88-vdW": 0.41, "RPBE": 0.42, "range": "0.02 eV, 5% of their mean size (0.02 eV without RPBE)"}, "reaction_energy_eV": {"rev-vdW-DF2": -0.55, "r²SCAN+rVV10": -0.65, "optB88-vdW": -0.52, "RPBE": -0.54, "range": "0.13 eV, 23% of their mean size (0.13 eV without RPBE)", "signs": "agree"}, "rates": {"about": "By transition-state theory, at kT/h over the highest in free energy of the top and the two sides, with no tunnelling, diffusion or count of equivalent paths. Where two fragments meet, a constant is per site, and is to be multiplied by both coverages. The adsorbate's atoms vibrate harmonically on a rigid slab, with imaginary modes and those under 50 cm⁻¹ raised to that, which understates the entropy of what is loosely bound.", "°C": [200, 300, 400], "forward": {"rev-vdW-DF2_zero_point_change_to_the_top_eV": -0.05, "rev-vdW-DF2_prefactor_over_the_top_at_300_°C_per_s": "6.8e+12", "log10_rate_constant_per_s": {"rev-vdW-DF2": [9.1, 9.8, 10.3], "r²SCAN+rVV10": [8.9, 9.6, 10.1], "optB88-vdW": [9.0, 9.7, 10.2], "RPBE": [8.9, 9.6, 10.1], "range": [0.2, 0.2, 0.2], "range_without_RPBE": [0.2, 0.2, 0.2]}}, "backward": {"rev-vdW-DF2_zero_point_change_to_the_top_eV": 0.02, "rev-vdW-DF2_prefactor_over_the_top_at_300_°C_per_s": "9.2e+12", "log10_rate_constant_per_s": {"rev-vdW-DF2": [2.7, 4.5, 5.8], "r²SCAN+rVV10": [1.4, 3.4, 4.8], "optB88-vdW": [2.9, 4.7, 5.9], "RPBE": [2.6, 4.4, 5.7], "range": [1.5, 1.3, 1.1], "range_without_RPBE": [1.5, 1.3, 1.1]}}}, "in_rev-vdW-DF2": {"apart": {"cyclo[C(C)CHCHCHCH]*": "C to 3 Mo; C to 2 Mo (×3); C to 1 Mo (×2)", "CHCHCHCHCC*": "C to 3 Mo (×3); C to 1 Mo (×2); C to 2 Mo; H to 1 Mo"}, "along_the_path": {"before": {"eV_against_the_top_on_the_structures_mesh": -0.39, "parting_C2–C3_Å": 1.53, "bonded": "C to 3 Mo; C to 2 Mo (×3); C to 1 Mo (×2)"}, "top": {"eV_against_the_top_on_the_structures_mesh": 0.0, "parting_C2–C3_Å": 2.0, "bonded": "C to 3 Mo; C to 2 Mo (×3); C to 1 Mo (×2)"}, "after": {"eV_against_the_top_on_the_structures_mesh": -0.92, "parting_C2–C3_Å": 2.96, "bonded": "C to 3 Mo (×3); H to 1 Mo; C to 1 Mo (×3)"}}, "at_the_top": {"bonds_to_the_slab_Å": {"C1–Mo(s)": [2.1, 2.17, 2.17], "C2–Mo(s)": [2.19, 2.44], "C3–Mo(s)": [2.21, 2.25], "C5–Mo(s)": [2.34], "C7–Mo(s)": [2.44, 2.6], "C9–Mo(s)": [2.26]}, "own_bonds_Å": {"C1–C2": 1.4, "C3–C5": 1.46, "C5–C7": 1.47, "C2–C9": 1.43, "C7–C9": 1.44}, "bader_charge_e": -1.86, "bader_charges_e": {"C1": -0.77, "C2": -0.31, "C3": -0.44, "C5": -0.21, "C7": -0.21, "C9": -0.12}, "work_function_eV": {"clean": 4.84, "with_it": 4.36}, "d_band_centre_of_the_bonded_atoms_when_clean_eV": -0.21, "largest_move_of_a_slab_atom_Å": 0.14, "wavenumbers_cm-1": "353i 116 199 248 285 357 403 428 496 524 534 585 706 718 752 814 855 904 943 1007 1054 1105 1232 1280 1313 1396 2977 3027 3056 3094", "structure_Å": "C1 0.00 0.00 1.38; C2 0.75 -1.10 1.81; C3 0.06 -2.98 1.82; H4 -0.77 -3.12 2.53; C5 1.32 -3.67 2.11; H6 1.30 -4.51 2.80; C7 2.47 -2.76 2.20; H8 3.39 -3.08 2.70; C9 2.08 -1.38 2.27; H10 2.68 -0.61 2.77; Mo(s) -1.39 0.95 0.12; Mo(s) -0.51 -1.69 0.12; Mo(s) 1.37 1.00 0.02; Mo(s) 2.36 -1.62 0.04; Mo(s) 0.45 -4.24 0.01; Mo(s) 3.14 -4.17 0.13"}}, "run_times": ["a search for a fragment's poses with the learned potential PET-MAD (74 atoms): 372 s on 16 vCPUs (Intel Xeon).", "a search for a step's saddles with the learned potential PET-MAD (74 atoms): 273 s on 16 vCPUs (Intel Xeon).", "rev-vdW-DF2 search for a saddle and its ends in our DFT code, with the learned potential PET-MAD choosing the steps, 2 runs (74 atoms): 486 to 1,113 s each on 16 vCPUs (AMD EPYC, Intel Xeon).", "rev-vdW-DF2 relaxation of a slab in our DFT code (64 atoms): 29 s on 16 vCPUs (AMD EPYC).", "rev-vdW-DF2 single point on a slab in our DFT code, with a search for lower electronic states, 3 runs (64 to 74 atoms): 19 to 275 s each on 16 vCPUs (AMD EPYC).", "r²SCAN+rVV10 single point on a slab in our DFT code, with a search for lower electronic states, 2 runs (64 to 74 atoms): 123 to 126 s each on 16 vCPUs (AMD EPYC).", "optB88-vdW single point on a slab in our DFT code, with a search for lower electronic states, 2 runs (64 to 74 atoms): 37 to 95 s each on 16 vCPUs (AMD EPYC, Intel Xeon).", "RPBE single point on a slab in our DFT code, with a search for lower electronic states, 2 runs (64 to 74 atoms): 32 to 100 s each on 16 vCPUs (AMD EPYC, Intel Xeon).", "searches for saddles and their ends with a learned potential, and not DFT (74 atoms): 15 s on one shared H100.", "rev-vdW-DF2 force constants of an adsorbate by finite differences in our DFT code, 2 runs (74 atoms): 392 to 1,365 s each on 16 vCPUs (AMD EPYC, Intel Xeon)."]}